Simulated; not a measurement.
{"formula": "Fe2OF3", "space_group": "Amm2", "property": "electric field gradients and quadrupole couplings", "method": {"name": "r²SCAN+U (U = 2.5 eV on Fe)", "program": "dft", "known_error": "In our tests on 74 crystals, none a known magnet or with a U, 83 quadrupole couplings lay typically 10% from the measured ones, but small ones can be far off, and in four salts with nearly degenerate d orbitals Fe's Mössbauer splittings were mostly 1.6 to 3 times too large."}, "notes": ["The gradients are for atoms at rest. Vzz is the tensor's principal value of largest size. A coupling is the size of eQVzz/h, for the isotope's tabulated quadrupole moment Q (Stone, IAEA, INDC(NDS)-0833, 2021). A site's number counts its element's sites in the structure's order.", "The gradients are those of the magnetic state, whose order, uneven filling of the orbitals or slight distortion can give a site a gradient or an asymmetry that the structure's symmetry forbids. Where it makes a site's atoms differ, the largest is given. An NQR line leaves out the hyperfine field of that order, which would split it.", "The remaining notes are on the crystal's structure and ground state.", "In our tests on five chlorides and bromides, the gap in r²SCAN with a U was up to 1.5 eV too narrow. We have tested no fluoride, whose gap may be several eV too narrow.", "r²SCAN+U can choose the wrong magnetic order, or give one to a crystal that really has none."], "caution": "The crystal's structure or ground state is in some doubt; see the notes after the results.", "structure": {"cell": {"a": 3.099, "b": 6.841, "c": 6.569}, "sites": [["Fe", "2a", 0, 0, 0], ["Fe", "2b", 0.5, 0, 0.4593], ["O", "2a", 0, 0, 0.2927], ["F", "2a", 0, 0, 0.6868], ["F", "4e", 0.5, 0.2115, 0.9887]], "relaxed_in": "r²SCAN+U (U = 2.5 eV on Fe)", "starting_structure": "a calculated one from the Open Quantum Materials Database"}, "values": {"sites": {"Fe1": {"Vzz_1e21_V_per_m2": 14.3, "asymmetry": 0.01}, "Fe2": {"Vzz_1e21_V_per_m2": -7.22, "asymmetry": 0.33}, "O": {"Vzz_1e21_V_per_m2": -4.73, "asymmetry": 0.03, "Vzz_axis": "along b", "isotope": "17O", "quadrupole_coupling_size_MHz": 2.93, "highest_NQR_line_MHz": 0.879}, "F1": {"Vzz_1e21_V_per_m2": -7.78, "asymmetry": 0.38}, "F2": {"Vzz_1e21_V_per_m2": 7.43, "asymmetry": 0.8}}}, "ground_state": {"method": "r²SCAN+U", "program": "dft", "energy_above_hull_meV_per_atom": 29, "magnetic_order": "ferrimagnetic"}, "notes_on_the_results": {"notes": ["By Löwdin's projections, O's p orbital along the axis of Vzz holds 1.81 electrons, and the two across it 1.70 each on average. These counts move charge from anions to cations, so they compare only between sites with like neighbours, and to about 0.03 electron. In our tests an imbalance of under 0.2 electron followed the gradient poorly.", "The remaining notes are on the crystal's structure and ground state.", "The crystal's relaxation began in space group Pm with 6 atoms in the primitive cell, and ended within 0.03 Å of the higher symmetry of space group Amm2.", "In rougher runs, whose k-points may differ, another magnetic order lies only 2.7 meV per Fe above the one that is given, and has a gap in r²SCAN+U that is about 0.5 eV wider.", "The electrons with a U may settle in several states, and this is the lowest that a search found in this cell."]}, "run_times": {"this_property": ["r²SCAN+U single point with electric field gradients (6 atoms, 512 k-points, spin-polarised): 50 s on 4 vCPUs (AMD EPYC).", "r²SCAN+U single point (6 atoms, 512 k-points, spin-polarised): 66 s on 4 vCPUs (AMD EPYC).", "Together these used 7.7 vCPU-minutes."]}}